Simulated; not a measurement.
{"formula": "C14H10", "space_group": "P2_1", "property": "band gap", "method": {"name": "HSE06, without phonons or spin–orbit coupling, but for the values that name the coupling", "program": "dft", "known_error": ""}, "notes": ["Coordinates of k are in the reciprocal axes of the conventional cell."], "structure": {"cell": {"a": 8.275, "b": 5.921, "c": 9.253, "beta": 96.74}, "sites": [["C", "2a", 0.0317, -0.009, 0.2318], ["C", "2a", 0.0714, 0.1604, 0.1362], ["C", "2a", 0.0906, 0, 0.3776], ["C", "2a", 0.1671, 0.3393, 0.189], ["C", "2a", 0.19, 0.1792, 0.4346], ["C", "2a", 0.2263, 0.3539, 0.3377], ["C", "2a", 0.2299, 0.0259, 0.6896], ["C", "2a", 0.2548, 0.1941, 0.5867], ["C", "2a", 0.2952, 0.0464, 0.8333], ["C", "2a", 0.322, 0.5425, 0.3916], ["C", "2a", 0.3484, 0.3869, 0.6353], ["C", "2a", 0.3795, 0.5594, 0.5346], ["C", "2a", 0.3871, 0.2374, 0.8806], ["C", "2a", 0.4126, 0.4048, 0.7826], ["H", "2a", 0.0267, 0.1505, 0.0214], ["H", "2a", 0.046, 0.3517, 0.8079], ["H", "2a", 0.0591, 0.8656, 0.4483], ["H", "2a", 0.1589, 0.8768, 0.6569], ["H", "2a", 0.199, 0.4726, 0.1169], ["H", "2a", 0.2733, 0.9147, 0.9102], ["H", "2a", 0.3477, 0.673, 0.3154], ["H", "2a", 0.4366, 0.2542, 0.9938], ["H", "2a", 0.451, 0.7044, 0.575], ["H", "2a", 0.4847, 0.553, 0.8161]], "relaxed_in": "r²SCAN+rVV10", "starting_structure": "a measured one from the Crystallography Open Database"}, "values": {"band_gap_eV": 3.57, "gap_type": "direct", "valence_top_at": "zone-boundary point k = (0, 0, 0.5)", "conduction_bottom_at": "zone-boundary point k = (0, 0, 0.5)", "least_direct_gap_eV": 3.57, "band_gap_with_spin_orbit_eV": 3.57}, "ground_state": {"method": "r²SCAN+rVV10", "program": "dft", "energy_above_hull_meV_per_atom": 138, "band_gap_eV": 2.96, "magnetic_order": "none"}, "notes_on_the_results": {"notes": ["Spin–orbit coupling doesn't change the gap in r²SCAN on this structure, and so is taken not to change HSE06's.", "The remaining notes are on the crystal's structure and ground state.", "Its volume ends 7% smaller than in the measured structure from which it began. The calculation leaves out thermal and zero-point expansion."]}, "run_times": {"this_property": ["HSE06 single point with band energies (48 atoms, 24 k-points, bands at 4 k-points): 29 s on 16 vCPUs (AMD EPYC).", "r²SCAN single point, 2 runs (48 atoms): 10 s (24 k-points) and 15 s (96 k-points) on 16 vCPUs (AMD EPYC).", "r²SCAN single point with band energies, 2 runs (48 atoms, 24 k-points): 10 s (bands at 17 k-points) and 20 s (bands at 73 k-points) on 16 vCPUs (AMD EPYC).", "r²SCAN+SOC single point with band energies (48 atoms, 24 k-points, with a search for the band edges over many further k-points): 71 s on 16 vCPUs (AMD EPYC).", "Together these used 41 vCPU-minutes.", "Of these, the runs added for a study of the band edges with spin–orbit coupling (methods run: r²SCAN, r²SCAN+SOC) used 34 vCPU-minutes.", "A calculation may also rest on runs that weren't added for it."]}}